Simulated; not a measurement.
{"formula": "Ag2CdGeS4", "space_group": "Pmn2_1", "property": "Seebeck coefficient against doping and temperature", "of": {"carriers": "electrons"}, "method": {"name": "Boltzmann equation at a constant relaxation time, on HSE06's bands with spin–orbit coupling, as our own script fitted them to its levels and r²SCAN's", "program": "The DFT code and BoltzTraP2 26.3.1"}, "notes": ["BoltzTraP2 interpolated the bands from 109 k-points that symmetry leaves distinct, and misses further points near the edges by about 2 meV.", "Each mass is that of one parabolic band with as many electrons and the same conductivity or Seebeck coefficient.", "The values without an axis are for grains of all orientations side by side.", "While one sign of carrier conducts, the coefficient depends on how the relaxation time changes with energy, and not on its length. The second set of values has scattering in proportion to the density of states, which in doped crystals missed measurements by more, nearly always falling short, and sometimes had the wrong sign.", "The highest power factor is sought among the dopings of 10¹⁷ to 10²¹ per cm³ that give the coefficient the carriers' own sign, and leave the Fermi level within 0.5 eV of the gap.", "Doping only moves the Fermi level in the static crystal's bands, which is crude at 10²¹ per cm³. Phonon drag and polarons are left out, and whether the crystal can be so doped or so heated isn't calculated.", "The remaining notes are on the crystal's structure and ground state.", "r²SCAN puts Cu's and Ag's filled d levels too high, so such a compound's gap is typically 0.6 to 1.1 eV too narrow, and can close."], "caution": "Some of these results are doubtful; see the notes after them.", "values": {"net_doping_per_cm3": [1e+18, 1e+19, 1e+20, 1e+21], "seebeck_coefficient_microvolt_per_K": {"300 K": [-282, -113, -30, null], "600 K": [-373, -187, -60, null], "900 K": [-429, -237, -88, null]}, "seebeck_coefficient_with_scattering_by_density_of_states_microvolt_per_K": {"300 K": [-231, -76, -11, null], "600 K": [-318, -137, -23, null], "900 K": [-370, -180, -39, null]}, "seebeck_coefficient_by_axis_microvolt_per_K": {"a": {"300 K": [-282, -114, -31, null], "600 K": [-374, -188, -62, null], "900 K": [-431, -240, -91, null]}, "b": {"300 K": [-282, -113, -30, null], "600 K": [-373, -187, -60, null], "900 K": [-429, -237, -88, null]}, "c": {"300 K": [-281, -112, -29, null], "600 K": [-372, -186, -58, null], "900 K": [-427, -235, -84, null]}}, "conductivity_over_relaxation_time_1e18_per_ohm_m_s": {"300 K": [0.14, 1.3, 10, null], "600 K": [0.13, 1.3, 10, null], "900 K": [0.12, 1.2, 9.9, null]}, "conductivity_over_relaxation_time_by_axis_1e18_per_ohm_m_s": {"a": {"300 K": [0.14, 1.4, 11, null], "600 K": [0.14, 1.3, 11, null], "900 K": [0.13, 1.2, 11, null]}, "b": {"300 K": [0.14, 1.3, 10, null], "600 K": [0.13, 1.2, 9.8, null], "900 K": [0.12, 1.1, 9.5, null]}, "c": {"300 K": [0.14, 1.4, 10, null], "600 K": [0.13, 1.3, 10, null], "900 K": [0.12, 1.2, 9.7, null]}}, "undoped_seebeck_coefficient_microvolt_per_K": {"900 K": -715}, "undoped_seebeck_coefficient_with_scattering_by_density_of_states_microvolt_per_K": {"900 K": -977}, "undoped_seebeck_coefficient_by_axis_microvolt_per_K": {"a": {"900 K": -487}, "b": {"900 K": -856}, "c": {"900 K": -867}}, "undoped_conductivity_over_relaxation_time_1e18_per_ohm_m_s": {"900 K": 0.0001}, "undoped_conductivity_over_relaxation_time_by_axis_1e18_per_ohm_m_s": {"a": {"900 K": 0.00012}, "b": {"900 K": 9e-05}, "c": {"900 K": 9.4e-05}}, "undoped_carriers_of_each_sign_per_cm3": {"900 K": 700000000000000.0}, "fermi_level_above_the_conduction_band_bottom_eV": {"300 K": [-0.01, 0.08, 0.35, null], "600 K": [-0.09, 0.05, 0.34, null], "900 K": [-0.19, 0.0, 0.32, null]}, "conductivity_mass_in_electron_masses": {"300 K": [0.2, 0.21, 0.27, null], "600 K": [0.21, 0.22, 0.27, null], "900 K": [0.23, 0.24, 0.28, null]}, "seebeck_mass_in_electron_masses": {"300 K": [0.19, 0.19, 0.22, null], "600 K": [0.2, 0.2, 0.22, null], "900 K": [0.2, 0.2, 0.22, null]}, "highest_power_factor_over_relaxation_time_1e10_W_per_m_K2_s": {"300 K": 1.7, "600 K": 4.8, "900 K": 8.4}, "doping_at_that_power_factor_per_cm3": {"300 K": 7e+18, "600 K": 2e+19, "900 K": 4e+19}, "seebeck_coefficient_at_that_power_factor_microvolt_per_K": {"300 K": -132, "600 K": -136, "900 K": -138}, "gap_of_these_bands_eV": 1.75}, "structure": {"cell": {"a": 7.79, "b": 7.096, "c": 6.656}, "sites": [["Ag", "4b", 0.242, 0.1725, 0], ["Cd", "2a", 0, 0.3583, 0.4812], ["Ge", "2a", 0, 0.6734, 0.9847], ["S", "2a", 0, 0.3809, 0.8657], ["S", "2a", 0, 0.68, 0.319], ["S", "4b", 0.2317, 0.8308, 0.8778]], "relaxed_in": "r²SCAN", "starting_structure": "a calculated one from the Materials Project"}, "ground_state": {"method": "r²SCAN", "program": "dft", "energy_above_hull_meV_per_atom": 0, "magnetic_order": "none"}, "notes_on_the_results": {"notes": ["The bands are r²SCAN's, corrected by a fit to HSE06's own levels at 38 k-points. Near the edges the fit misses a point that is left out of it by about 4 meV, on average.", "The bands have a gap of 1.75 eV, against a gap of 1.07 eV in r²SCAN with spin–orbit coupling.", "Within 0.3 eV of their bottom, the conduction bands have minima at Γ (one valley).", "The undoped values hang on the gap, and the coefficient above all on the assumption that electrons and holes have the same relaxation time. At 900 K they hold only for a perfect crystal, since a real one's defects can outnumber so few carriers. At 900 K the coefficient can be tens of μV/K off, since the sums count no state over 18 kT from the Fermi level. At 300 and 600 K the gap is too wide for the sums to give them.", "A null Seebeck coefficient at one doping is where the Fermi level would lie over 0.5 eV beyond the gap, which wasn't calculated."], "on_the_method": {"known_error": "In our only tests with gaps over 1 eV in r²SCAN, on three oxides and TiCoSb, whose gaps reach 2.2 eV, it fell short of all 14 measured coefficients, typically by a third."}}, "run_times": {"this_property": ["r²SCAN+SOC single point with band energies, 6 runs (16 atoms, 36 k-points): from 16 s (bands at 4 k-points) to 98 s (bands at 67 k-points) on 16 vCPUs (AMD EPYC), summing to 4.6 min.", "Gaussian-process model of a hybrid's correction to the bands, 3 runs: 1 to 2 s each on 4 vCPUs (AMD EPYC), summing to 5 s.", "HSE06+SOC single point with band energies, 5 runs (16 atoms, 3×3×3 k-mesh, bands at 6 k-points, light settings): 3.5 to 3.9 min each on 32 vCPUs (AMD EPYC), summing to 18 min.", "BoltzTraP2, band interpolation and Boltzmann transport (16 atoms, 18 bands, 109 irreducible k-points): 3 s on 4 vCPUs (AMD EPYC).", "BoltzTraP2, band interpolation and search for valleys (16 atoms, 18 bands, 109 irreducible k-points): 2 s on 4 vCPUs (AMD EPYC).", "Together these used 11 vCPU-hours."]}}